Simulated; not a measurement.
{"formula": "CuAuGa2O4", "space_group": "P-6m2", "property": "point defect", "of": {"defect": "Ba on Au's site"}, "method": {"name": "DD-RSH-CAM supercell at one k-point, with the atoms held where r²SCAN left them after a search in PBEsol, and corrected for its size", "program": "VASP 6.6.1, with our DFT code for the band gap and the permittivities, and pydefect 0.10.1 for the correction", "known_error": "Seventeen donors' levels were 0.19 eV from measured ones on average, but the six deeper than 0.1 eV were 0.4 off and the worst 1.7."}, "notes": ["Charges from +1 to −1 were calculated, in a supercell of 96 atoms whose images lie 10.3 Å apart. There, at one mean-value k-point, away from Γ, VASP relaxed seven defect structures with PBEsol, and then, with r²SCAN, the best at each charge that the defect held. A relaxation stops, often at its first step in the second functional, once it is predicted to gain under 4 meV more in the first or 8 meV in the second, and that gain is counted. One that runs out of steps may have up to 50 meV left. The size correction (after Kumagai and Oba) uses a static permittivity of 8.1 to 12.3 by axis.", "Only the nearest neighbours are listed, so longer bonds may be left out.", "A shallow level's depth isn't the hybrid's own, since the model takes its mass and permittivity from the study in r²SCAN.", "The remaining notes are on the crystal's structure and ground state.", "r²SCAN binds monovalent Cu in oxides too weakly against divalent Cu and the metal, by about 0.1 eV for each Cu atom in our test against measurement. So it makes Cu₂O unstable against CuO and Cu, though the real one is stable.", "r²SCAN puts Cu's and Ag's filled d levels too high, so such a compound's gap is typically 0.8 to 1.5 eV too narrow, and can close."], "caution": "Some of these results are doubtful; see the notes after them.", "structure": {"cell": {"a": 2.986, "c": 11.879}, "sites": [["Cu", "1a", 0, 0, 0], ["Au", "1d", "1/3", "2/3", 0.5], ["Ga", "2i", "2/3", "1/3", 0.2402], ["O", "2g", 0, 0, 0.1556], ["O", "2h", "1/3", "2/3", 0.3236]], "relaxed_in": "r²SCAN", "starting_structure": "a calculated one from the Open Quantum Materials Database"}, "values": {"host_band_gap_eV": 1.88, "stable_charges": [1, 0], "further_charges_may_be_stable": true, "transition_levels": [{"charges": "+1/0", "above_valence_band_eV": 1.83, "below_conduction_band_eV": 0.05, "kind": "shallow donor"}]}, "ground_state": {"method": "r²SCAN", "program": "our DFT code", "energy_above_hull_meV_per_atom": 77, "magnetic_order": "none"}, "notes_on_the_results": {"notes": ["VASP then ran DD-RSH-CAM on two of the defect's structures and on the perfect cell, with the atoms held. Those are the states that were stable in r²SCAN or might become so, and the hybrid hasn't tested any other charge. The valence-band top is the perfect cell's highest level, moved by r²SCAN's step from its k-point to the true top, and the gap of 1.9 eV is DD-RSH-CAM's by our DFT code. These values leave out spin–orbit coupling, which narrows the ground state's gap by 0.09 eV. DD-RSH-CAM's share of exact exchange falls from 100% at short range to 15% at long range, which is the inverse of the crystal's electronic permittivity, and is half way between at 0.3 Å. Where a band edge is made of d levels whose shell isn't full, DD-RSH-CAM's gap can be far too wide: by 1 to 3 eV in the monoxides from MnO to NiO (Liu et al., 2020, J. Phys.: Condens. Matter 32, 015502). In our tests it is 0.7 eV too wide in TiO₂, whose shell is empty, and in LiCoO₂, whose cobalt has no moment, it is 6.5 eV where HSE06 gives 4.2. In our tests DD-RSH-CAM gives Cu₂O its measured gap, but makes those of CuCl, CuBr and CuI 0.5 to 0.8 eV too wide.", "As the Fermi level rises through the gap, the defect's charge goes from +1 to 0. (+1/0) is shallow: no deeper state of its electron was found, and a hydrogen-like model with a calculated band mass of 0.46 free-electron masses binds it by roughly 0.054 eV. No negative state was found to be stable in the gap.", "Counting from the valence-band top, the study from r²SCAN's energies, in HSE06's gap of 1.5 eV, has (+1/0) shallow, about 0.054 eV from the conduction-band bottom by a hydrogen-like model.", "At a charge of +1, it has 2 O at 2.38 Å, where Au had 2 O at 2.10 Å.", "In DD-RSH-CAM some of the charge is in a band at a charge of 0, so that state is left out.", "At a charge of −1 the extra electrons spread widely from each of the search's usual starting structures that settled in PBEsol, whose conduction band lies too low. So two distorted starting structures were relaxed again at a k-point where that band lies 0.86 eV higher. None gave a settled structure with those electrons localised in the gap. A DX centre isn't ruled out.", "These further numbers aren't settled. A state at a charge of 0 isn't counted, since some of the charge is in a band. If it is counted, then by DD-RSH-CAM's own states, at +1 and 0, (+1/0) lies 0.26 eV inside the conduction band. The energy of so spread an electron depends on the cell. At its one k-point, the perfect crystal's lowest empty level lies 0.62 eV above the conduction-band bottom, and the electron gains up to 0.27 eV by exchange with itself."]}, "run_times": {"this_property": ["Our DFT code, r²SCAN DFPT permittivity and Born charges with their ground state (8 atoms, 243 k-points, further k-points of its own for the field's response): 24 s on 4 vCPUs (AMD EPYC).", "Our DFT code, RPA@r²SCAN dielectric matrix at one q-point with its ground state (8 atoms, 9 k-points, 823 empty bands, 150 eV screening cutoff): 27 s on 4 vCPUs (Intel Xeon).", "Our DFT code, DD-RSH-CAM single point (8 atoms, 243 k-points): 37 s on 16 vCPUs (Intel Xeon).", "Our DFT code, DD-RSH-CAM's screened stand-in single point with band energies (8 atoms, 243 k-points, bands at 2 k-points): 62 s on 16 vCPUs (Intel Xeon).", "Our DFT code, r²SCAN single point (8 atoms, 128 k-points): 10 s on 4 vCPUs (Intel Xeon).", "Our DFT code, HSE06 single point with band energies (8 atoms, 243 k-points, bands at 2 k-points): 48 s on 16 vCPUs (Intel Xeon).", "Our DFT code, r²SCAN single point with band energies (8 atoms, 300 k-points, bands at 4 k-points): 9 s on 4 vCPUs (Intel Xeon).", "Our DFT code, r²SCAN DFPT Γ-point phonons, permittivity and Born charges with their ground state (8 atoms, 243 k-points, further k-points of its own for the field's response): 52 s on 16 vCPUs (Intel Xeon).", "pydefect, finite-size charge corrections, 7 runs: 2 to 3 s each on 4 vCPUs (Intel Xeon), summing to 17 s.", "Its runs, timed or not, include those on the perfect crystal, and the semilocal search for the defect's structures."]}}